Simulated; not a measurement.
{"formula": "Co(NH3)2Cl2", "space_group": "C2/m", "property": "electric field gradients and quadrupole couplings", "method": {"name": "r²SCAN+U+rVV10 (U = 2.3 eV on Co)", "program": "dft", "known_error": "In our tests on 74 crystals, none a known magnet or with a U, 83 quadrupole couplings lay typically 10% from the measured ones, but small ones can be far off, and in four salts with nearly degenerate d orbitals Fe's Mössbauer splittings were mostly 1.6 to 3 times too large."}, "notes": ["The gradients are for atoms at rest. Vzz is the tensor's principal value of largest size. A coupling is the size of eQVzz/h, for the isotope's tabulated quadrupole moment Q (Stone, IAEA, INDC(NDS)-0833, 2021). A site's number counts its element's sites in the structure's order.", "The gradients are those of the magnetic state, whose order, uneven filling of the orbitals or slight distortion can give a site a gradient or an asymmetry that the structure's symmetry forbids. Where it makes a site's atoms differ, the largest is given. An NQR line leaves out the hyperfine field of that order, which would split it.", "Our tests had no ²H, and no ¹⁴N in a molecule. Where water or a CH₃, NH₃ or NH₄ group turns, a measured coupling is an average, and can be far smaller.", "The remaining notes are on the crystal's structure and ground state.", "In our tests on oxides, the gap in r²SCAN with a U missed measured ones by 0.5 eV on average, and was about as often too wide as too narrow.", "r²SCAN+U+rVV10 can choose the wrong magnetic order, or give one to a crystal that really has none.", "With a U, an order of the d orbitals can distort a crystal far more than it really does."], "caution": "The crystal's structure or ground state is in some doubt; see the notes after the results.", "values": {"sites": {"Co": {"Vzz_1e21_V_per_m2": 11.6, "asymmetry": 0.52, "isotope": "59Co", "quadrupole_coupling_size_MHz": 118, "highest_NQR_line_MHz": 24.5}, "N1": {"Vzz_1e21_V_per_m2": -5.32, "asymmetry": 0.03, "isotope": "14N", "quadrupole_coupling_size_MHz": 2.63, "highest_NQR_line_MHz": 1.99}, "N2": {"Vzz_1e21_V_per_m2": -5.37, "asymmetry": 0.02, "isotope": "14N", "quadrupole_coupling_size_MHz": 2.66, "highest_NQR_line_MHz": 2.01}, "H1": {"Vzz_1e21_V_per_m2": 3.48, "asymmetry": 0.06, "isotope": "2H", "quadrupole_coupling_size_MHz": 0.241, "highest_NQR_line_MHz": 0.184}, "H2": {"Vzz_1e21_V_per_m2": 3.49, "asymmetry": 0.06, "isotope": "2H", "quadrupole_coupling_size_MHz": 0.242, "highest_NQR_line_MHz": 0.185}, "H3": {"Vzz_1e21_V_per_m2": 3.41, "asymmetry": 0.09, "isotope": "2H", "quadrupole_coupling_size_MHz": 0.236, "highest_NQR_line_MHz": 0.182}, "H4": {"Vzz_1e21_V_per_m2": 3.42, "asymmetry": 0.09, "isotope": "2H", "quadrupole_coupling_size_MHz": 0.236, "highest_NQR_line_MHz": 0.182}, "Cl": {"Vzz_1e21_V_per_m2": -5.76, "asymmetry": 0.34, "Vzz_axis": "along c", "isotope": "35Cl", "quadrupole_coupling_size_MHz": 11.4, "highest_NQR_line_MHz": 5.8}}}, "structure": {"cell": {"a": 11.181, "b": 7.393, "c": 7.931, "beta": 134.55}, "sites": [["Co", "4i", 0.2461, 0, 0.495], ["N", "4i", 0.2326, 0, 0.22], ["N", "4i", 0.2352, 0, 0.747], ["H", "4i", 0.3471, 0, 0.276], ["H", "4i", 0.3502, 0, 0.9168], ["H", "8j", 0.1691, 0.1094, 0.1118], ["H", "8j", 0.1721, 0.1094, 0.7304], ["Cl", "8j", 0.0342, 0.259, 0.2827]], "relaxed_in": "r²SCAN+U+rVV10 (U = 2.3 eV on Co)", "starting_structure": "a measured one, of the deuterated compound, from the Crystallography Open Database"}, "ground_state": {"method": "r²SCAN+U+rVV10", "program": "dft", "energy_above_hull_meV_per_atom": 0, "magnetic_order": "antiferromagnetic"}, "notes_on_the_results": {"notes": ["By Löwdin's projections, Cl's p orbital along the axis of Vzz holds 1.94 electrons, and the two across it 1.87 each on average. These counts move charge from anions to cations, so they compare only between sites with like neighbours, and to about 0.03 electron. In our tests an imbalance of under 0.2 electron followed the gradient poorly.", "The remaining notes are on the crystal's structure and ground state.", "The crystal's structure is within 0.1 Å of space group Imma.", "The crystal's relaxation began in space group Imma with 22 atoms in the primitive cell, and didn't keep that symmetry.", "The lowest calculated mixture of competing phases rests on the fitted energy of Co, with which that metal's compounds are usually off by 0.1 eV for each of its atoms, and seldom by over 0.3. Alloys and other metal-rich compounds of Co are left out in r²SCAN+U+rVV10, and one of them might lower the mixture.", "The electrons with a U may settle in several states, and this is the lowest that a search found in this cell."]}, "run_times": {"this_property": ["r²SCAN+U+rVV10 single point with electric field gradients (44 atoms, 90 k-points, spin-polarised): 53 s on 16 vCPUs (AMD EPYC).", "r²SCAN+U+rVV10 single point (44 atoms, 90 k-points, spin-polarised): 55 s on 16 vCPUs (AMD EPYC).", "Together these used 29 vCPU-minutes."]}}